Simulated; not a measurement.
{"formula": "LiPb2NpTe4", "space_group": "P2/m", "property": "effective masses", "method": {"name": "r²SCAN+rVV10 without spin–orbit coupling or phonons, as the bare bands' conductivity masses, averaged over each edge's carriers at 300 K", "program": "The DFT code and BoltzTraP2 26.3.1", "known_error": "We have no test on magnets or on f bands, whose masses depend strongly on the functional."}, "notes": ["A carrier's mass is the harmonic mean over directions.", "The distance to the next band is the least at one k-point, among the states within 0.1 eV of the edge.", "A density-of-states mass is that of one band with both spins which would hold as many carriers.", "The moments are held in their order, which a real crystal may have lost at 300 K. Another order, even of nearly the same energy, can halve or double a heavy mass.", "In reality an actinide's 5f bands are much changed by spin–orbit coupling and by correlation, which are left out, so the figures for any edge that is made of them are only a rough guide.", "Coordinates of k are in the reciprocal axes of the conventional cell.", "The remaining notes are on the crystal's structure and ground state.", "A partly filled 5f shell has several states in r²SCAN, and a calculation can end in one that is up to 0.1 eV per atom above the lowest, with another gap and another ranking of the magnetic orders.", "The ground state's moments on neptunium are the spins alone, without the orbital moments that spin–orbit coupling brings. The real moments on neptunium, and their order, may be quite different, or they may vanish.", "The ground state's two gaps alone don't show whether spin–orbit coupling has inverted the bands.", "With moments on an open 5f shell, the gap in r²SCAN+rVV10 was typically one to two thirds of HSE06's in our tests, both without spin–orbit coupling, which may narrow them.", "With spin–orbit coupling a gap in r²SCAN+rVV10 is usually too narrow, unless the bands are inverted, so it needn't be nearer the real one than the gap without.", "r²SCAN+rVV10 can choose the wrong magnetic order, or give one to a crystal that really has none."], "caution": "Some of these results are doubtful; see the notes after them.", "values": {"electron_mass_mₑ": 0.47, "electron_masses_by_direction_mₑ": {"along b": 0.18, "at 2° from [101]": 1.1, "at 3° from [10−1]": 13}, "electron_density_of_states_mass_mₑ": 0.75, "effective_density_of_conduction_states_at_300_K_per_cm3": 1.6e+19, "conduction_bottom_at": "Γ", "distance_to_the_next_conduction_band_of_its_spin_eV": 0.21, "distance_to_the_conduction_bottom_of_the_other_spin_eV": 0.53, "hole_mass_mₑ": 0.37, "hole_masses_by_direction_mₑ": {"along b": 0.2, "at 19° from the normal to the bc plane": 0.37, "at 19° from c": 2.9}, "hole_density_of_states_mass_mₑ": 0.69, "effective_density_of_valence_states_at_300_K_per_cm3": 1.4e+19, "valence_top_at": "zone-boundary point k = (0, 0, 0.5)", "distance_to_the_next_valence_band_of_its_spin_eV": 0.0, "distance_to_the_valence_top_of_the_other_spin_eV": 0.23}, "structure": {"cell": {"a": 7.736, "b": 4.51, "c": 7.843, "beta": 109.03}, "sites": [["Li", "1a", 0, 0, 0], ["Pb", "1f", 0, 0.5, 0.5], ["Pb", "1g", 0.5, 0, 0.5], ["Np", "1e", 0.5, 0.5, 0], ["Te", "2m", 0.2492, 0, 0.7634], ["Te", "2n", 0.2422, 0.5, 0.2347]], "relaxed_in": "r²SCAN+rVV10", "starting_structure": "a calculated one from the Alexandria database"}, "ground_state": {"method": "r²SCAN+rVV10", "program": "dft", "energy_above_hull_meV_per_atom": 44, "magnetic_order": "ferromagnetic", "kind_of_order_is_decided_in_this_method": false}, "notes_on_the_results": {"notes": ["Spin–orbit coupling, which is left out, takes much of r²SCAN+rVV10's gap, so the real masses may be far from these, and even several times lighter.", "The remaining notes are on the crystal's structure and ground state.", "The magnetic order is undecided, since the states that were compared may fill their orbitals differently."]}, "run_times": {"this_property": ["r²SCAN+rVV10 single point with band energies, 6 runs (8 atoms, 144 k-points, spin-polarised): from 3.3 min (bands at 320 k-points) to 4.2 min (bands at 291 k-points) on 16 vCPUs (Intel Xeon), summing to 22 min.", "BoltzTraP2, band interpolation and Boltzmann transport (8 atoms, 8 bands, 629 irreducible k-points): 36 s on 4 vCPUs (Intel Xeon).", "Together these used 5.9 vCPU-hours."]}}